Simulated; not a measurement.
{"formula": "NaCa2AcS4", "space_group": "P2/m", "property": "spin–orbit splittings at the band edges", "method": {"name": "r²SCAN with spin–orbit coupling", "program": "dft", "known_error": "In our tests on 11 semiconductors with no atom heavier than tellurium, r²SCAN's split-off energies were typically 5% under the measured ones (in Carrier and Wei, arXiv:cond-mat/0403409), while its gaps are usually too narrow, and its spin splittings have had only one test against measurement (Sakano et al., arXiv:1205.3005)."}, "notes": ["The bands, and so the gap, were made self-consistent with spin–orbit coupling, with no atom moved.", "The crystal has an inversion, which with time reversal keeps every level twofold, so no band's spins are split.", "The remaining notes are on the crystal's structure and ground state.", "The gap in r²SCAN+rVV10 is typically 20 to 30% too narrow, by our tests."], "structure": {"cell": {"a": 7.019, "b": 4.163, "c": 7.166, "beta": 108.76}, "sites": [["Na", "1a", 0, 0, 0], ["Ca", "1f", 0, 0.5, 0.5], ["Ca", "1g", 0.5, 0, 0.5], ["Ac", "1e", 0.5, 0.5, 0], ["S", "2m", 0.2441, 0, 0.7391], ["S", "2n", 0.2566, 0.5, 0.2652]], "relaxed_in": "r²SCAN+rVV10", "starting_structure": "a calculated one from the Alexandria database"}, "values": {"r²SCAN_gap_without_the_coupling_eV": 2.19, "r²SCAN_gap_with_the_coupling_eV": 2.19, "valence_top_at": "Γ", "conduction_bottom_at": "Γ", "valence_split_off_energy_eV": 0.07, "valence_spin_splitting_meV": 0, "valence_spin_splitting_coefficient_α_eV_Å": 0, "conduction_spin_splitting_meV": 0, "conduction_spin_splitting_coefficient_α_eV_Å": 0}, "ground_state": {"method": "r²SCAN+rVV10", "program": "dft", "energy_above_hull_meV_per_atom": 27, "magnetic_order": "none"}, "notes_on_the_results": {"notes": ["Without the coupling, the valence edge at Γ has three levels within 123 meV. With it, the second pair of levels there lies 72 meV lower than the first, and the third 147 meV lower. That fits one threefold level which the crystal field has split, with a split-off energy of 70 meV, though the levels' orbitals weren't examined.", "Without the coupling, the conduction edge isn't a threefold level that lies clear of the other bands, so it gets no split-off energy."]}, "run_times": {"this_property": ["r²SCAN single point, 2 runs (8 atoms): 9 s (54 k-points) and 28 s (210 k-points) on 4 vCPUs (Intel Xeon).", "r²SCAN single point with band energies, 2 runs (8 atoms, 54 k-points): 11 s (bands at 5 k-points) and 32 s (bands at 114 k-points) on 4 vCPUs (Intel Xeon).", "r²SCAN+SOC single point with band energies (8 atoms, 54 k-points, with a search for the band edges over many further k-points): 2.1 min on 16 vCPUs (Intel Xeon).", "Together these used 39 vCPU-minutes."]}}